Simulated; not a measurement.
{"formula": "Sc3CoSi3", "space_group": "C2/m", "property": "Bader charges", "method": {"name": "r²SCAN, with Bader's analysis of the density", "program": "our DFT code", "known_error": "In our tests on over 100 crystals, our DFT code's and VASP's mean charges of an element differed by 0.01 e in the median, and by about 0.3 e at most, in perchlorates, where our DFT code's match a calculation with all the electrons."}, "notes": ["Sites are numbered by element in the order of the structure's list, and are given only where an element's atoms differ by 0.05 e or more.", "A Bader charge is not an oxidation state: in a salt it's usually smaller, and in an alloy it also counts how the atoms share the space.", "Our own script averages the atoms' charges, and gives any maximum of the density on a bond between two like atoms of a non-metal or metalloid to those atoms.", "Electrons between the atoms, as in an electride, count as an atom's unless the density has a maximum there.", "The remaining notes are on the crystal's structure and ground state.", "r²SCAN can give a metal moments that are too large, or that the real one lacks, and can choose the wrong order."], "caution": "The crystal's structure or ground state is in some doubt; see the notes after the results.", "values": {"mean_charges_e": {"Sc": 1.5, "Co": -0.82, "Si": -1.23}, "charges_of_unlike_sites_e": {"Sc1": 1.55, "Sc2": 1.46, "Sc3": 1.5, "Si1": -0.64, "Si2": -1.56, "Si3": -1.49}, "mean_basin_volumes_Å3": {"Sc": 11.4, "Co": 15.4, "Si": 22.2}}, "structure": {"cell": {"a": 9.833, "b": 3.969, "c": 12.745, "beta": 110.63}, "sites": [["Sc", "4i", 0.025, 0, 0.3799], ["Sc", "4i", 0.0991, 0, 0.9194], ["Sc", "4i", 0.2443, 0, 0.2271], ["Co", "4i", 0.2535, 0, 0.5862], ["Si", "4i", 0.3644, 0, 0.4541], ["Si", "4i", 0.3812, 0, 0.9241], ["Si", "4i", 0.4533, 0, 0.7592]], "relaxed_in": "r²SCAN", "starting_structure": "a calculated one from the Open Quantum Materials Database"}, "ground_state": {"method": "r²SCAN", "program": "our DFT code", "energy_above_hull_meV_per_atom": 0, "magnetic_order": "antiferromagnetic", "kind_of_order_is_decided_in_this_method": false}, "notes_on_the_results": {"notes": ["The remaining notes are on the crystal's structure and ground state.", "Learned potentials relaxed some other structures of this formula and put them higher, and DFT didn't calculate them, so one may still be lower.", "The magnetic order is undecided, since the lowest states are too close to rank with confidence."]}, "run_times": {"this_property": ["Our DFT code, r²SCAN single point with Bader charges (28 atoms, 256 k-points, spin-polarised): 2.3 min on 16 vCPUs (AMD EPYC)."]}}